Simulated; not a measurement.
{"formula": "AgNb(PO4)2", "space_group": "C2/m", "property": "point defect", "of": {"defect": "Cl on O's site", "site_is_one_of": [["O", "4i", 0.1997, 0, 0.4176], ["O", "4i", 0.2401, 0, 0.1112], ["O", "8j", 0.076, 0.2647, 0.6672]]}, "method": {"name": "r²SCAN supercell at one k-point, searched from several starting structures in PBEsol, corrected for its size, and set against HSE06's band edges", "program": "VASP 6.6.1, with our DFT code for the band edges and the permittivity, and pydefect 0.10.1 for the correction"}, "notes": ["Charges from +1 to −1 were calculated, in a supercell of 48 atoms whose images lie 9.6 Å apart. There, at one mean-value k-point, away from Γ, VASP relaxed eleven defect structures with PBEsol, and then, with r²SCAN, the best at each charge that the defect held. A relaxation stops, often at its first step in the second functional, once it is predicted to gain under 4 meV more in the first or 8 meV in the second, and that gain is counted. One that runs out of steps may have up to 50 meV left. The size correction (after Kumagai and Oba) uses a static permittivity of 7.0 to 11.9 by axis.", "Only the nearest neighbours are listed, so longer bonds may be left out.", "The remaining notes are on the crystal's structure and ground state.", "r²SCAN puts Cu's and Ag's filled d levels too high, so such a compound's gap is typically 0.8 to 1.5 eV too narrow, and can close."], "caution": "Some of these results are doubtful; see the notes after them.", "values": {"stable_charges": null, "transition_levels": null, "formation_energy_with_fermi_level_at_valence_band_top_eV": null, "formation_energy_with_fermi_level_in_mid_gap_eV": null}, "structure": {"cell": {"a": 8.635, "b": 5.275, "c": 8.038, "beta": 98.95}, "sites": [["Ag", "2a", 0, 0, 0], ["Nb", "2c", 0, 0, 0.5], ["P", "4i", 0.3177, 0, 0.2892], ["O", "4i", 0.1997, 0, 0.4176], ["O", "4i", 0.2401, 0, 0.1112], ["O", "8j", 0.076, 0.2647, 0.6672]], "relaxed_in": "r²SCAN", "starting_structure": "a calculated one from the Alexandria database"}, "ground_state": {"method": "r²SCAN", "program": "our DFT code", "energy_above_hull_meV_per_atom": 16, "magnetic_order": "none"}, "notes_on_the_results": {"notes": ["The band edges are HSE06's, by our DFT code, 3.0 eV apart. Aligned by the mean electrostatic potential, HSE06's valence-band top lies 0.82 eV below r²SCAN's, and its conduction-band bottom 0.36 eV above r²SCAN's, whose gap is 1.81 eV with the supercell's settings. Unless it is said below, a deep level stays put while those edges move, so its depth changes by that edge's shift.", "The defect's levels aren't settled, since at a charge of −1 the whole cell rearranged. Started from the same rearrangement, the perfect supercell gains nothing that matters in PBEsol, so the rearrangement is the defect's own, and reaches too far for this cell.", "The study goes on without counting those runs of the defect, so none of the numbers below is settled. As the Fermi level rises through the gap, the defect's charge goes from +1 to 0. (+1/0) lies 1.97 eV above the valence-band top and 1.02 eV below the conduction-band bottom: its electron traps itself on a single Nb (one with 1 Cl and 5 O neighbours). That comes from the closed shell's own orbital, counted from the band edge, which avoids the self-interaction that spreads such a carrier. This level moves with that edge, so HSE06's shift is no part of its depth. A missing state could only deepen the donor level.", "At a charge of +1, it has 1 P at 2.07 Å and 1 Nb at 2.50 Å, where O had 1 P at 1.56 Å and 1 Nb at 1.94 Å, and lies 0.6 Å off the site. At a charge of 0 the defect has the trapped electron. 78% of its orbital is on one Nb. The Nb's 5 bonds to O, of 1.86 to 1.99 Å, lengthen by between 0.03 and 0.11 Å, and its bond to Cl, of 2.50 Å, shortens by 0.06 Å.", "Formation energy, not settled: 3.32 eV with the Fermi level in mid-gap (1.83 eV at the valence-band top and 3.80 eV at the conduction-band bottom), under the conditions of growth that favour the defect most, with chemical potentials, counted from the elements at 0 K, of −1.28 eV for Cl and −1.56 eV for O, in equilibrium with elemental Ag, solid AgPO₃ from the Materials Project, solid NbO(PO₄) from the Materials Project, solid Ag₂Nb₂(P₂O₇)₃ (structure by analogy) and solid AgCl from the Materials Project. These energies put the crystal 16 meV per atom above its competing phases of other formulas, which is within the functional's error, so it is taken as level with them, which narrows the chemical potentials' range or fixes them.", "At a charge of 0 the defect can capture a hole from the valence-band top, which frees 1.97 eV. Its luminescence isn't settled, since its levels aren't, so these numbers are only for information. The atoms then move, by 2.4 amu^½ Å in mass-weighted distance, and give 0.79 eV to phonons, so the emission peaks at 1.19 eV. Of that relaxation, 0.39 eV is the correction for the cell's size, mostly for the ions' polarisation beyond it. The motion and its forces are only those within the cell. By the forces that set off that motion, the phonons' mean energy is 98 meV, and so the Huang–Rhys factor is 8.1. That makes the band 0.65 eV wide at half its height in the cold, and 0.67 eV at 300 K. The two states' parabolas cross 0.45 eV up, which is the classical barrier to capture without light. Any error in HSE06's gap passes into these energies.", "At a charge of −1 at least one starting structure didn't settle, or rearranged the whole cell, and is left out. It didn't settle on every site, so a lower one may have been missed.", "These further numbers aren't settled. Another state at a charge of −1 isn't counted, since the whole cell rearranged. If it is counted, then by r²SCAN's own states, at +1, 0 and −1, without the trapped one, (+1/−1) lies 0.75 eV below the conduction-band bottom."], "on_the_method": {"known_error": "Twenty donors' levels were 0.15 eV from measured ones on average, but the seven deeper than 0.1 eV were 0.4 off and the worst 1.4; formation energies were 0.5 eV off for Schottky and Frenkel pairs, nearly all in halides, and a like calculation of neutral oxygen vacancies was 0.8 eV off."}}, "run_times": {"this_property": ["Our DFT code, r²SCAN single point (12 atoms, 63 k-points): 8 s on 4 vCPUs (Intel Xeon).", "Our DFT code, HSE06 single point with band energies (12 atoms, 63 k-points, bands at 5 k-points): 1.8 min on 16 vCPUs (Intel Xeon).", "Our DFT code, r²SCAN single point with band energies (12 atoms, 108 k-points, bands at 4 k-points): 8 s on 4 vCPUs (Intel Xeon).", "Our DFT code, r²SCAN DFPT Γ-point phonons, permittivity and Born charges with their ground state (12 atoms, 96 k-points, further k-points of its own for the field's response): 28 s on 16 vCPUs (AMD EPYC).", "pydefect, finite-size charge corrections, 16 runs: 2 to 3 s each on 4 vCPUs (Intel Xeon), summing to 33 s.", "Its runs, timed or not, include those on the perfect crystal, and any on an element, but not those behind its hull of competing phases."]}}